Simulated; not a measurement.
{"formula": "CaAgSb", "space_group": "Pnma", "property": "refractive index and optical absorption", "method": {"name": "r²SCAN by independent particles, moved to HSE06's gap, without excitons, local fields, phonons or spin–orbit coupling", "program": "dft", "known_error": "In our tests on 54 crystals with direct gaps over 1.2 eV, it missed the refractive index measured below the gap by 3% on average, while Abbe numbers were about a quarter too high, and absorption near the edge was often only half the measured."}, "notes": ["If p, d or f levels of Sb form a band edge, spin–orbit coupling mixes them, which can brighten a weak or forbidden transition, though not one that parity forbids, and can shrink the spread between polarisations.", "The onsets share the error of HSE06's gap. In our tests on 80 compounds of Cu or Ag, HSE06 missed the measured gap by 0.35 eV on average, and was usually too narrow.", "Coordinates of k are in the reciprocal axes of the conventional cell.", "The remaining notes are on the crystal's structure and ground state.", "A real form can lie above another if it is made at high pressure or temperature. DFT can also misrank two forms, as r²SCAN puts rutile above anatase, and hcp Co above bcc."], "caution": "Some of these results are doubtful; see the notes after them.", "values": {"refractive_index_at_long_wavelengths": 3.63, "electronic_permittivity": 13.2, "refractive_index_at_589_nm": 4.57, "refractive_index_at_589_nm_by_polarisation": {"along a": 4.56, "along b": 4.12, "along c": 4.98}, "birefringence_at_long_wavelengths": 0.153, "birefringence_at_589_nm": 0.856, "abbe_number": null, "onset_of_direct_absorption_at_1_per_μm_eV": 1.2, "onset_above_band_gap_eV": 0.78, "onset_of_direct_absorption_at_10_per_μm_eV": 1.76, "direct_absorption_at_589_nm_per_μm": 23, "efficiency_of_an_ideal_solar_cell_0.5_μm_thick_by_direct_absorption_percent": 6.3}, "structure": {"cell": {"a": 7.713, "b": 4.586, "c": 8.47}, "sites": [["Ca", "4c", 0.0223, 0.25, 0.1932], ["Ag", "4c", 0.1382, 0.25, 0.5634], ["Sb", "4c", 0.2566, 0.25, 0.8847]], "relaxed_in": "r²SCAN", "starting_structure": "a measured one from the Crystallography Open Database"}, "ground_state": {"method": "r²SCAN", "program": "dft", "energy_above_hull_meV_per_atom": 7, "magnetic_order": "none"}, "notes_on_the_results": {"notes": ["Every transition is moved up by 0.24 eV, which makes the least direct gap 0.81 eV, as in HSE06. The band gap in HSE06 is 0.42 eV, and without phonons nothing is absorbed between the two.", "The transition across r²SCAN's least direct gap, at a point near k = (0, 0, 0.06), is weak: its Kane energy 2|p|²/m is 0.38 eV, as a mean over polarisations (0.00 along a, 1.1 along b and 0.00 along c). The first transition at that point whose mean Kane energy is 1 eV or more lies 0.51 eV higher.", "Direct absorption that is under 1 per μm, but can still matter in a thick piece, begins at the least direct gap of 0.81 eV.", "Some polarisation reaches 1 per μm at 1.13 eV, and at 1.38 eV all of them do, a spread of 0.25 eV. By axis, it is first reached at 1.15 eV along a, 1.13 eV along b and 1.38 eV along c.", "Up to 8 eV, the mean ε₂, smoothed, has a peak of 23 at 3.1 eV.", "Light of 589 nm lies above the direct gap, so the index there is the real part of a complex one, which we haven't tested and which can change fast with the wavelength. The mean index rises by 0.1222 from 656 to 486 nm, for an Abbe number of 29.2, which doesn't count, since the crystal absorbs at or near those wavelengths.", "Sunlight (AM1.5G) offers 66.8 mA/cm² above the band gap of 0.42 eV, of which a film 500 nm thick on a mirror, with no reflection at its front, absorbs 42.7 by direct transitions. With only the radiative loss of a perfect absorber with that gap, a film's efficiency would be 6.3%. With so indirect a gap a real film also absorbs with a phonon's help, as silicon does, and could be far more efficient.", "Spin–orbit coupling, which is left out, narrows the least direct gap by 0.09 eV, and may move the onsets by as much.", "The remaining notes are on the crystal's structure and ground state.", "The crystal lies 7 meV per atom above another structure of this formula, one built by analogy with a form of CaAgAs, in space group P-62m.", "In r²SCAN, a gap as narrow as this crystal's is often half the real one, or less."]}, "run_times": {"this_property": ["HSE06 single point with band energies, 4 runs (12 atoms, 54 k-points): from 38 s (bands at 4 k-points) to 57 s (bands at 7 k-points) on 16 vCPUs (AMD EPYC), summing to 2.9 min.", "r²SCAN single point with independent-particle optics, 2 runs (12 atoms, 108 k-points): 30 s (1 k-point for the optics, 39 empty bands) and 11 min (75 empty bands) on 4 vCPUs (AMD EPYC).", "Together these used 92 vCPU-minutes."]}}